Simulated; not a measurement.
{"formula": "MgAg6Sb", "space_group": "P4/mmm", "property": "Bader charges", "method": {"name": "r²SCAN, with Bader's analysis of the density", "program": "our DFT code", "known_error": "In our tests on over 100 crystals, our DFT code's and VASP's mean charges of an element differed by 0.01 e in the median, and by about 0.3 e at most, in perchlorates, where our DFT code's match a calculation with all the electrons."}, "notes": ["A Bader charge is not an oxidation state: in a salt it's usually smaller, and in an alloy it also counts how the atoms share the space.", "Our own script averages the atoms' charges, and gives any maximum of the density on a bond between two like atoms of a non-metal or metalloid to those atoms.", "Electrons between the atoms, as in an electride, count as an atom's unless the density has a maximum there.", "The values leave out spin–orbit coupling."], "structure": {"cell": {"a": 5.898, "c": 4.239}, "sites": [["Mg", "1a", 0, 0, 0], ["Ag", "2f", 0, 0.5, 0], ["Ag", "4k", 0.2426, 0.2426, 0.5], ["Sb", "1c", 0.5, 0.5, 0]], "relaxed_in": "r²SCAN", "starting_structure": "a calculated one from the Alexandria database"}, "values": {"mean_charges_e": {"Mg": 1.56, "Ag": -0.26, "Sb": -0.02}, "mean_basin_volumes_Å3": {"Mg": 6.4, "Ag": 19.7, "Sb": 22.6}}, "ground_state": {"method": "r²SCAN", "program": "our DFT code", "energy_above_hull_meV_per_atom": 85, "magnetic_order": "none"}, "run_times": {"this_property": ["Our DFT code, r²SCAN single point with Bader charges (8 atoms, 588 k-points): 22 s on 4 vCPUs (AMD EPYC)."]}}